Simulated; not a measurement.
{"formula": "LaYZn2As2O2", "space_group": "P4mm", "property": "point defect", "of": {"defect": "Li on Zn's site"}, "method": {"name": "HSE06 supercell at one k-point, with the atoms held where r²SCAN left them after a search in PBEsol, and corrected for its size", "program": "VASP 6.6.1, with our DFT code for the band gap and the permittivities, and pydefect 0.10.1 for the correction"}, "notes": ["Charges from +1 to −1 were calculated, in a supercell of 64 atoms whose images lie 11.4 Å apart. There, at one mean-value k-point, away from Γ, VASP relaxed eight defect structures with PBEsol, and then, with r²SCAN, the best at each charge that the defect held. A relaxation stops, often at its first step in the second functional, once it is predicted to gain under 4 meV more in the first or 8 meV in the second, and that gain is counted. One that runs out of steps may have up to 50 meV left. The size correction (after Kumagai and Oba) uses a static permittivity of 19 to 28 by axis.", "Only the nearest neighbours are listed, so longer bonds may be left out.", "A shallow level's depth isn't the hybrid's own, since the model takes its mass and permittivity from the study in r²SCAN.", "The remaining notes are on the crystal's structure and ground state.", "The gap in r²SCAN is typically 20 to 30% too narrow, by our tests."], "caution": "Some of these results are doubtful; see the notes after them.", "structure": {"cell": {"a": 4.014, "c": 9.005}, "sites": [["La", "1a", 0, 0, 0], ["Y", "1b", 0.5, 0.5, 0.2555], ["Zn", "2c", 0.5, 0, 0.6294], ["As", "1a", 0, 0, 0.456], ["As", "1b", 0.5, 0.5, 0.8042], ["O", "2c", 0.5, 0, 0.1415]], "relaxed_in": "r²SCAN", "starting_structure": "a calculated one from the Open Quantum Materials Database"}, "values": {"host_band_gap_eV": 1.57, "stable_charges": [0, -1], "transition_levels": [{"charges": "0/-1", "above_valence_band_eV": 0.01, "below_conduction_band_eV": 1.56, "kind": "shallow acceptor"}]}, "ground_state": {"method": "r²SCAN", "program": "our DFT code", "energy_above_hull_meV_per_atom": 10, "magnetic_order": "none"}, "notes_on_the_results": {"notes": ["VASP then ran HSE06 on two of the defect's structures and on the perfect cell, with the atoms held. Those are the states that were stable in r²SCAN or might become so, and the hybrid hasn't tested any other charge. The valence-band top is the perfect cell's highest level, moved by r²SCAN's step from its k-point to the true top, and the gap of 1.6 eV is HSE06's by our DFT code.", "As the Fermi level rises through the gap, the defect's charge goes from 0 to −1. (0/−1) is shallow: no deeper state of its hole was found, and a hydrogen-like model with a calculated band mass of 0.63 free-electron masses binds it by roughly 0.014 eV. No positive state was found to be stable in the gap.", "Counting from the valence-band top, the study from r²SCAN's energies, in the same gap, has (0/−1) shallow, about 0.014 eV from the valence-band top by a hydrogen-like model.", "At a charge of −1, it has 4 As at 2.59 Å and 4 Zn at 2.78 Å, where Zn had 4 As at 2.55 Å and 4 Zn at 2.84 Å.", "In HSE06 some of the charge is in a band at a charge of 0, so that state is left out.", "These further numbers aren't settled. A state at a charge of 0 isn't counted, since some of the charge is in a band. If it is counted, then by HSE06's own states, at 0 and −1, (0/−1) lies 0.15 eV above the valence-band top. The energy of so spread a hole depends on the cell. At its one k-point, the perfect crystal's highest filled level lies 0.10 eV below the valence-band top, and the hole gains up to 0.11 eV by exchange with itself."], "on_the_method": {"known_error": "Only two deep acceptors' levels were checked, which were 0.06 and 0.13 eV deeper than measured."}}, "run_times": {"this_property": ["Our DFT code, r²SCAN single point (8 atoms, 64 k-points): 22 s on 4 vCPUs (Intel Xeon).", "Our DFT code, HSE06 single point with band energies (8 atoms, 147 k-points, bands at 1 k-point): 1.8 min on 16 vCPUs (Intel Xeon).", "Our DFT code, r²SCAN single point with band energies (8 atoms, 128 k-points, bands at 4 k-points): 14 s on 4 vCPUs (Intel Xeon).", "Our DFT code, r²SCAN DFPT Γ-point phonons, permittivity and Born charges with their ground state (8 atoms, 144 k-points, 486-point k-mesh for the density and further k-points of its own for the field's response): 90 s on 16 vCPUs (Intel Xeon).", "pydefect, finite-size charge corrections, 8 runs: 1 to 4 s each on 4 vCPUs, summing to 20 s.", "Its runs, timed or not, include those on the perfect crystal, and the semilocal search for the defect's structures."]}}